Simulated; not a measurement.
{"formula": "Ba2InAsS5", "space_group": "Cmc2_1", "property": "Seebeck coefficient against doping and temperature", "of": {"carriers": "holes"}, "method": {"name": "Boltzmann equation at a constant relaxation time, on r²SCAN's bands with spin–orbit coupling and without rVV10", "program": "The DFT code and BoltzTraP2 26.3.1", "known_error": "In our only tests with gaps over 1 eV in r²SCAN, on three oxides and TiCoSb, whose gaps reach 2.2 eV, it fell short of all 14 measured coefficients, typically by a third. Our checks add no k-points between the lines that a note describes, so a value can occasionally be off by several times what they show, above all where many bands cross near an edge, as in a supercell."}, "notes": ["Each mass is that of one parabolic band with as many holes and the same conductivity or Seebeck coefficient.", "While one sign of carrier conducts, the coefficient depends on how the relaxation time changes with energy, and not on its length. The second set of values has scattering in proportion to the density of states, which in doped crystals missed measurements by more, nearly always falling short, and sometimes had the wrong sign.", "The highest power factor is sought among the dopings of 10¹⁷ to 10²¹ per cm³ that give the coefficient the carriers' own sign, and leave the Fermi level within 0.5 eV of the gap.", "Doping only moves the Fermi level in the static crystal's bands, which is crude at 10²¹ per cm³. Phonon drag and polarons are left out, and whether the crystal can be so doped or so heated isn't calculated.", "The remaining notes are on the crystal's structure and ground state.", "The gap in r²SCAN+rVV10 is typically 20 to 30% too narrow, by our tests."], "caution": "Some of these results are doubtful; see the notes after them.", "values": {"net_doping_per_cm3": [1e+18, 1e+19, 1e+20, 1e+21], "seebeck_coefficient_microvolt_per_K": {"300 K": [598, 400, 204, 42], "600 K": [662, 463, 266, 80], "900 K": [696, 498, 300, 107]}, "seebeck_coefficient_with_scattering_by_density_of_states_microvolt_per_K": {"300 K": [569, 372, 183, 17], "600 K": [635, 436, 239, 47], "900 K": [666, 469, 271, 74]}, "seebeck_coefficient_by_axis_microvolt_per_K": {"a": {"300 K": [598, 400, 204, 39], "600 K": [658, 460, 262, 73], "900 K": [689, 493, 294, 98]}, "b": {"300 K": [537, 339, 151, null], "600 K": [636, 438, 247, null], "900 K": [727, 535, 344, null]}, "c": {"300 K": [600, 402, 206, 47], "600 K": [667, 468, 271, 89], "900 K": [705, 506, 309, 118]}}, "conductivity_over_relaxation_time_1e18_per_ohm_m_s": {"300 K": [0.028, 0.28, 2.8, 21], "600 K": [0.024, 0.24, 2.4, 19], "900 K": [0.02, 0.2, 2.0, 16]}, "conductivity_over_relaxation_time_by_axis_1e18_per_ohm_m_s": {"a": {"300 K": [0.053, 0.53, 5.2, 38], "600 K": [0.045, 0.45, 4.4, 33], "900 K": [0.037, 0.36, 3.6, 27]}, "b": {"300 K": [0.00072, 0.007, 0.056, null], "600 K": [0.00042, 0.0042, 0.039, null], "900 K": [0.00035, 0.0035, 0.034, null]}, "c": {"300 K": [0.032, 0.31, 3.1, 25], "600 K": [0.028, 0.28, 2.7, 22], "900 K": [0.024, 0.24, 2.3, 20]}}, "undoped_seebeck_coefficient_microvolt_per_K": {"900 K": -174}, "undoped_seebeck_coefficient_with_scattering_by_density_of_states_microvolt_per_K": {"900 K": -391}, "undoped_seebeck_coefficient_by_axis_microvolt_per_K": {"a": {"900 K": -383}, "b": {"900 K": -742}, "c": {"900 K": 800}}, "undoped_conductivity_over_relaxation_time_1e18_per_ohm_m_s": {"900 K": 0.00095}, "undoped_conductivity_over_relaxation_time_by_axis_1e18_per_ohm_m_s": {"a": {"900 K": 0.0023}, "b": {"900 K": 6.1e-05}, "c": {"900 K": 0.00052}}, "undoped_carriers_of_each_sign_per_cm3": {"900 K": 1.9e+16}, "fermi_level_below_the_valence_band_top_eV": {"300 K": [-0.12, -0.06, 0.01, 0.16], "600 K": [-0.29, -0.17, -0.04, 0.14], "900 K": [-0.48, -0.3, -0.11, 0.12]}, "conductivity_mass_in_electron_masses": {"300 K": [0.99, 0.99, 1.0, 1.3], "600 K": [1.2, 1.2, 1.2, 1.5], "900 K": [1.4, 1.4, 1.4, 1.8]}, "seebeck_mass_in_electron_masses": {"300 K": [2.2, 2.2, 2.1, 1.4], "600 K": [1.8, 1.8, 1.8, 1.4], "900 K": [1.6, 1.6, 1.6, 1.3]}, "highest_power_factor_over_relaxation_time_1e10_W_per_m_K2_s": {"300 K": 12, "600 K": 20, "900 K": 24}, "doping_at_that_power_factor_per_cm3": {"300 K": 2e+20, "600 K": 3e+20, "900 K": 4e+20}, "seebeck_coefficient_at_that_power_factor_microvolt_per_K": {"300 K": 170, "600 K": 178, "900 K": 186}, "gap_of_these_bands_eV": 1.54}, "structure": {"cell": {"a": 4.073, "b": 18.028, "c": 12.615}, "sites": [["Ba", "4a", 0, 0.114, 0], ["Ba", "4a", 0, 0.1327, 0.3904], ["As", "4a", 0, 0.2243, 0.6716], ["In", "4a", 0, 0.4357, 0.2366], ["S", "4a", 0, 0.0431, 0.6294], ["S", "4a", 0, 0.2836, 0.0458], ["S", "4a", 0, 0.3082, 0.3194], ["S", "4a", 0, 0.3475, 0.6921], ["S", "4a", 0, 0.4974, 0.905]], "relaxed_in": "r²SCAN+rVV10", "starting_structure": "a guess, made by putting other elements into a known structure and scaling its cell"}, "ground_state": {"method": "r²SCAN+rVV10", "program": "dft", "energy_above_hull_meV_per_atom": 50, "magnetic_order": "none"}, "notes_on_the_results": {"notes": ["The bands have a gap of 1.54 eV, against a gap of 1.55 eV without spin–orbit coupling.", "The sums count the calculated bands' states within 1.2 eV of the band edges, with BoltzTraP2's limit on the Fermi function's argument (fd._FD_XMAX) set to 60. For the second set, our script finds the mean squared velocity at each energy in bins of 0.005 meV, on up to eight randomly shifted k-meshes.", "BoltzTraP2 interpolated the bands from 963 k-points that symmetry leaves distinct, and misses further points near the edges by about 1 meV. The crystal's lattice planes lie up to 12.6 Å apart, so each k-point near a band edge was put on a line of 16 across the zone, at right angles to those planes. As a check, the sums were repeated with lines of half as many, and with a Fourier series that is smoother from one line to the next, each time with other random shifts. That changes the given tables of Seebeck coefficients and conductivities by 5% or less, with a coefficient's size taken as at least 86 μV/K and at most 500. Any that it changes by over 5%, or doesn't give, is null, as is an axis's coefficient wherever its conductivity is. So is any mass or power factor that rests on one, or itself changes by over 10%, or whose best doping isn't settled.", "The undoped values hang on the gap, and the coefficient above all on the assumption that electrons and holes have the same relaxation time. At 900 K they hold only for a perfect crystal, since a real one's defects can outnumber so few carriers. At 300 and 600 K so few carriers cross the gap that they aren't given.", "The values without an axis are for grains of all orientations side by side. It can conduct under 5% as well along b as it does at best, so the coefficient there is of little use."]}, "run_times": {"this_property": ["r²SCAN single point, 2 runs (18 atoms): 19 s (20 k-points) and 60 s (80 k-points) on 4 vCPUs (AMD EPYC).", "r²SCAN single point with band energies, 3 runs (18 atoms, 20 k-points): from 11 s (bands at 27 k-points) to 22 s (bands at 35 k-points) on 16 vCPUs (AMD EPYC), summing to 52 s.", "r²SCAN single point with band energies (18 atoms, 20 k-points, bands at 10 k-points): 36 s on 4 vCPUs (AMD EPYC).", "r²SCAN+SOC single point with band energies, 3 runs (18 atoms, 20 k-points): from 52 s (bands at 26 k-points) to 1.7 min (bands at 173 k-points) on 16 vCPUs, summing to 4.1 min.", "r²SCAN+SOC single point with band energies, 3 runs (18 atoms, 20 k-points): from 5.3 min (bands at 224 k-points) to 9.6 min (bands at 223 k-points) on 16 vCPUs (Intel Xeon), summing to 21 min.", "BoltzTraP2, band interpolation and Boltzmann transport, 3 runs (18 atoms, 30 bands): from 17 s (499 irreducible k-points) to 30 s (963 irreducible k-points) on 4 vCPUs (AMD EPYC), summing to 72 s.", "Together these used 7.0 vCPU-hours."]}}